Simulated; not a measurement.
{"formula": "FeNi", "space_group": "P-6m2", "property": "magnetic ground state among collinear orders", "method": {"name": "r²SCAN", "program": "dft", "known_error": "On metals of V to Ni other than oxides and halides in our tests, it told rightly whether a magnet has a net moment or is an antiferromagnet in 82 of 96, made strong magnets' net moments 14% too large on average, and gave moments to 13 of 22 that have no magnetic order. Its competing phases and elements may have used any of our builds. Put on one zero, their energies agreed within 0.13 meV per atom in nine of ten, but about one magnetic run in fifty ended in another state."}, "notes": ["The moments are spins alone, and a site's is that within a sphere whose radius is about 0.4 of its atom's shortest bond.", "Moments that are too large can reverse the polarisation's sign, as they do in iron.", "r²SCAN puts the magnetic metals Cr, Fe and Co too low in energy beside many of their compounds, so one that has been made can seem unstable, most of all where that element is among its competing phases.", "In our tests r²SCAN made most magnetic metals' net moments too large, a few by over half. A weak moment can be several times too large, and even a large one may not be real."], "caution": "Some of these results are doubtful; see the notes after them.", "structure": {"cell": {"a": 2.496, "c": 4.124}, "sites": [["Fe", "1a", 0, 0, 0], ["Ni", "1d", "1/3", "2/3", 0.5]], "relaxed_in": "r²SCAN", "starting_structure": "a calculated one from the Alexandria database"}, "values": {"magnetic_order": "ferromagnetic", "kind_of_order_is_decided_in_this_method": true, "net_moment_μB_per_formula_unit": 3.41, "magnetisation_T": 1.79, "site_moments_μB": {"Fe": 2.82, "Ni": 0.78}, "spin_polarisation_at_fermi_level_percent": -58, "list_of_orders": [{"order": "parallel spins", "energy_meV_per_magnetic_atom": 0}, {"order": "spins opposed in none of the Fe–Fe pairs at 2.50 Å and half at 4.12 Å", "energy_meV_per_magnetic_atom": 34}, {"order": "spins opposed in 1/3 of the Fe–Fe pairs at 2.50 Å and none at 4.12 Å", "energy_meV_per_magnetic_atom": 70}, {"order": "spins opposed in none of the Fe–Fe pairs at 2.50 Å and all at 4.12 Å", "energy_meV_per_magnetic_atom": 80}]}, "measured": ["Measured on Fe0.5Ni0.5 (alloy, Fm-3m): ordered moment 2.6 μB (for Fe, neutron diffraction and magnetometry).", "Measured on FeNi (alloy, Fm-3m): ordered moment 0.6 μB (for Ni, neutron diffuse scattering).", "Measured on Fe0.5Ni0.5 (alloy, Fm-3m): ordered moment 2.54 μB (single crystal, for Fe, 300 K, disordered, neutron scattering).", "Measured on Fe0.5Ni0.5 (alloy, Fm-3m): ordered moment 0.67 μB (for Ni, neutron diffraction and magnetometry).", "Measured on Fe0.5Ni0.5 (alloy, Fm-3m): ordered moment 0.78 μB (single crystal, for Ni, 300 K, disordered, neutron scattering).", "Measured on Ni50Fe50 (fcc, Fm-3m): saturation magnetisation 1.6 T.", "Measured on Fe50Ni50 (Fm-3m): saturation magnetisation 1.6 T (300 K, saturation flux density, quasi-static).", "Measured on Ni50Fe50 (Fm-3m): saturation magnetisation 1.596 T (298 K).", "Measured on FeNi (alloy, Fm-3m): saturation moment per atom 1.64 μB (magnetic induction).", "Measured on Fe0.5Ni0.5 (alloy, Fm-3m): saturation moment per atom 1.65 μB (magnetisation)."], "ground_state": {"method": "r²SCAN", "program": "dft", "energy_above_hull_meV_per_atom": 122}, "notes_on_the_results": {"notes": ["By their coarse meshes of k-points, the list's energies can be several meV off.", "The polarisation is averaged over about 0.1 eV, and is negative since it favours the minority spin.", "The crystal lies 122 meV per atom above another structure of this formula, a measured one (COD 9010017) in space group P4/mmm.", "This is the lowest state found from 11 collinear starts. The list's distances and energies, per Fe or Ni atom, are from rougher runs with fewer k-points, on the structure relaxed from parallel spins. With the two compared states relaxed and with the full k-points, the best other state of short period (spins opposed in none of the pairs at 2.50 Å and all at 4.12 Å) lies 79 meV per Fe or Ni atom higher. An order that turns over less often, as with two layers up and two down, or unevenly, as with one spin in four, lies closer to parallel spins, at +34 meV per Fe or Ni atom in the rougher runs, but isn't counted as the best other state. At least one more order whose period is longer than the shortest in its direction lies closer too, and isn't counted either. The list leaves out further states, from +125 up."]}}